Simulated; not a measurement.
{"formula": "Ba3Sc2Sb4", "space_group": "C2/m", "property": "band gap", "method": {"name": "HSE06, without phonons or spin–orbit coupling, but for the values that name the coupling", "program": "dft", "known_error": "In our tests on 27 semiconductors to which it gave under 1 eV, HSE06 missed the measured gap by 0.2 eV on average."}, "notes": ["HSE06's band edges were sought on its k-mesh, at points where the ground state's bands lie at or near their edges, and where its own levels pointed to a narrower gap. So a place that symmetry doesn't fix is usually taken from those bands, and is only rough.", "The change that spin–orbit coupling makes to the gap is from HSE06 made self-consistent with it.", "Coordinates of k are in the reciprocal axes of the conventional cell."], "structure": {"cell": {"a": 18.062, "b": 4.738, "c": 8.402, "beta": 111.35}, "sites": [["Ba", "2a", 0, 0, 0], ["Ba", "4i", 0.1241, 0, 0.5438], ["Sc", "4i", 0.3262, 0, 0.017], ["Sb", "4i", 0.2174, 0, 0.2008], ["Sb", "4i", 0.4752, 0, 0.2705]], "relaxed_in": "r²SCAN+rVV10", "starting_structure": "a calculated one from the Alexandria database"}, "values": {"band_gap_eV": 0.36, "gap_type": "indirect", "valence_top_at": "near k = (1, 0.12, 0)", "conduction_bottom_at": "zone-boundary point k = (0.5, 0.5, −0.5)", "least_direct_gap_eV": 0.64, "least_direct_gap_at": "zone-boundary point k = (1, 0, 0)", "band_gap_with_spin_orbit_eV": 0.35, "least_direct_gap_with_spin_orbit_eV": 0.61}, "ground_state": {"method": "r²SCAN+rVV10", "program": "dft", "energy_above_hull_meV_per_atom": 74, "band_gap_eV": 0.1, "band_gap_with_spin_orbit_eV": 0.09, "magnetic_order": "none"}, "notes_on_the_results": {"notes": ["The coupling changes the ground state's gap by at most a third, and on average narrows its direct gaps by under a third of the least one, so the bands are taken not to be inverted by it."]}, "run_times": {"this_property": ["HSE06 single point with band energies, 6 runs (9 atoms): from 18 s (12 k-points, bands at 6 k-points) to 30 s (48 k-points, bands at 5 k-points) on 16 vCPUs (AMD EPYC), summing to 2.4 min.", "HSE06+SOC single point with band energies, 2 runs (9 atoms, 30 k-points): 93 s (bands at 3 k-points) and 2.1 min (bands at 7 k-points) on 32 vCPUs (AMD EPYC).", "Together these used 2.6 vCPU-hours."]}}